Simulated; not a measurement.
{"material": "amorphous Al₅₇Si₄₃ oxide", "nominal_atomic_percent": {"Al": 20.99, "O": 63.17, "Si": 15.84}, "how_its_cells_were_made": "The learned potential PET-MAD-S 1.6 cooled 6 melts of about 101 atoms (starting temperature 3700 to 4400 K) at 82 to 97 K/ps, with its pressure corrected to DFT's, to 45% of their starting temperature, and then to 300 K in a few ps. VASP, in r²SCAN+rVV10 without spin, then relaxed each glass's atoms and volume at 0 K. Springs kept the hot anions from pairing. So fast a quench leaves more disorder than a real glass has, and the composition may really crystallise or unmix.", "cell": "Number 1 of 6. One cell's values scatter about the glass's.", "atoms_in_the_cell": {"Al": 22, "O": 65, "Si": 16}, "structure": {"method": "A learned potential's quench, last relaxed in r²SCAN+rVV10 by our DFT code.", "cubic_cell_side_angstrom": 10.791, "positions_angstrom": {"Al": [[3.24, 5.42, 5.7], [5.5, 7.24, 4.32], [4.46, 3.9, 0.83], [7.04, 9.29, 0.08], [5.59, 0.86, 10.38], [9.51, 5.53, 2.59], [10.7, 9.86, 9.03], [4.63, 8.04, 1.28], [3.0, 1.62, 0.94], [9.16, 2.66, 6.46], [9.17, 5.15, 7.75], [9.4, 2.64, 1.75], [0.57, 0.68, 1.78], [6.82, 6.0, 1.84], [1.1, 3.64, 0.6], [0.05, 7.5, 4.13], [2.83, 4.85, 9.02], [3.28, 7.39, 8.0], [7.0, 9.13, 2.86], [0.54, 6.32, 9.1], [5.67, 5.95, 9.8], [4.78, 10.17, 8.33]], "O": [[9.4, 2.14, 0.07], [7.08, 8.38, 6.89], [7.69, 5.95, 7.6], [9.24, 10.73, 9.4], [1.66, 0.67, 5.13], [4.25, 4.93, 10.18], [3.71, 7.1, 5.1], [5.33, 6.96, 8.34], [9.89, 7.42, 2.66], [3.11, 3.18, 8.47], [3.14, 8.43, 0.55], [7.32, 0.3, 0.39], [8.44, 2.04, 5.04], [9.59, 5.84, 9.42], [0.02, 9.81, 1.75], [10.39, 5.79, 4.29], [7.63, 7.79, 9.97], [6.94, 4.69, 9.91], [10.13, 7.77, 0.12], [10.77, 8.13, 8.43], [3.38, 5.63, 7.42], [4.8, 2.17, 0.58], [10.43, 4.21, 1.68], [1.63, 4.81, 5.46], [1.18, 4.63, 9.91], [8.48, 3.44, 8.02], [3.59, 0.16, 10.79], [3.92, 1.58, 3.94], [0.5, 10.15, 7.22], [7.86, 10.54, 3.44], [1.61, 7.78, 3.54], [4.43, 2.19, 6.29], [3.45, 9.12, 8.83], [1.26, 9.98, 10.07], [10.61, 1.8, 6.81], [4.98, 9.89, 6.68], [4.04, 4.28, 4.69], [2.8, 3.52, 1.28], [5.75, 3.48, 8.0], [5.98, 6.31, 5.71], [8.26, 8.92, 1.45], [6.78, 7.25, 3.04], [2.27, 0.61, 2.42], [2.24, 6.69, 9.25], [1.23, 1.82, 0.51], [7.44, 10.75, 5.99], [10.33, 1.61, 2.73], [0.06, 5.81, 7.31], [9.94, 10.69, 5.05], [6.04, 8.97, 4.51], [4.23, 7.57, 2.91], [10.51, 8.1, 5.69], [5.83, 9.29, 1.48], [7.7, 2.6, 2.07], [9.6, 4.29, 6.08], [3.3, 9.7, 4.17], [4.74, 1.13, 8.66], [7.14, 1.93, 9.51], [7.9, 4.9, 3.17], [5.9, 9.96, 9.64], [6.11, 2.93, 4.18], [8.43, 6.02, 1.04], [2.12, 8.04, 6.81], [5.66, 6.74, 0.61], [5.77, 4.47, 1.99]], "Si": [[9.84, 8.61, 1.51], [2.78, 0.44, 3.97], [4.42, 2.53, 7.86], [6.89, 3.6, 2.97], [7.08, 3.45, 8.89], [4.6, 2.79, 4.8], [0.3, 0.52, 5.99], [8.82, 6.85, 10.46], [0.62, 8.47, 6.94], [8.42, 0.45, 4.75], [6.51, 6.87, 7.11], [8.41, 1.06, 10.25], [2.79, 9.59, 10.31], [0.13, 5.16, 5.75], [3.08, 8.11, 3.97], [6.39, 9.55, 6.01]]}}, "density": {"method": "The volume that VASP's r²SCAN+rVV10 gave after the learned potential's quench.", "known_error": "It was 4% from the measured density (root mean square) in 45 oxide glasses and dense films.", "g_per_cm3": 2.75}, "thermal_conductivity": {"method": "Calculated by the harmonic theory of Allen and Feldman, in r²SCAN+rVV10 without spin, by our plane-wave PAW DFT code. That relaxed the cell's atoms again at its volume, to 0.003 eV/Å, and found its force constants by perturbation theory, at 500 eV and Γ. They were interpolated to 4×4×4 wavevectors, with the long-ranged forces of the Born charges. A mode's diffusivity sums its couplings to the others by the heat flux, and we gave that sum's delta function a Gaussian's standard deviation of 1.5 meV, which is four spacings of the lower half of the modes. The modes have Bose–Einstein statistics, and the structure is frozen at every temperature. Anharmonicity, the long free paths of sound waves, any electrons' heat and a film's interfaces are left out.", "known_error": "It usually reads low, and it failed its check on films. For about 55 bulk oxide glasses at room temperature, it gave a median 0.8 of the measured value, and 0.65 to 1.1 for eight in ten. About a quarter of those were measured as diffusivities, which we multiplied by our own heat capacities. For 19 oxide and nitride films the median was 0.8 too, but that range was 0.5 to 1.6, and it predicted the changes between one laboratory's films no better than assuming none. In–Zn and In–Ga–Zn oxides read 0.45 to 0.75, and no oxide of Hf or Zr could be checked. Other temperatures are nearly unchecked, and the cold values can be much lower still, as Si₃N₄'s was at 100 K.", "at_300_k_w_per_m_k": 1.1, "along_x_y_and_z_at_300_k_w_per_m_k": [1.14, 1.13, 1.03], "by_temperature_w_per_m_k": {"100 K": 0.47, "150 K": 0.703, "200 K": 0.878, "250 K": 1.01, "300 K": 1.1, "400 K": 1.23, "500 K": 1.31, "600 K": 1.36}}, "dielectric_response": {"method": "Perturbation theory in r²SCAN+rVV10 by our DFT code, on a shifted 2×2×2 mesh, with the ions' part from the harmonic modes at Γ. One soft mode can dominate that part in a cell.", "known_error": "These weren't themselves checked against measurements. In 356 oxide cells both constants were a median 2% above those of a method in VASP, whose static constant erred by about 25% against measured oxides. That one was 1.6 to 1.8 times too high for five of nine films with much La or Zr, and only 0.4 to 0.6 of the four highest measured constants, those of Nb₂O₅, SrTa₂O₆, LaLuO₃ and a bismuth borate.", "electronic_dielectric_constant": 2.53, "static_dielectric_constant": 5.93, "mean_born_charges_e": {"Al": 2.75, "O": -1.71, "Si": 3.18}}, "run_times": ["r²SCAN+rVV10 relaxation, perturbation theory with a field and Allen–Feldman sums in our DFT code (103 atoms): 377 s on 16 vCPUs (AMD EPYC)."]}